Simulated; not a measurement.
{"what": "Modifying a surface, as before an etch: added F, on bare NbN(100)", "coverage": "8 F atoms in the cell, which is 10.3 per nm², or 1 for each (1×1) cell of the unreconstructed face", "series": "The coverage changes, through 1, 2, 4, 6, 8, 12, 16 and 24 in the cell.", "method": "Plane-wave PAW DFT in our DFT code, with a smooth cutoff centred on 570 eV, a shifted 4×4 mesh, a dipole correction, and Gaussian smearing of 0.2 eV, extrapolated to zero. Slabs and gases were relaxed in r²SCAN+rVV10. RPBE and rev-vdW-DF2 are single points on the r²SCAN+rVV10 structures and lattice, and of those only rev-vdW-DF2 has dispersion. The cell keeps the untreated lattice, so a modified layer can be strained. Energies have no zero-point, thermal or spin–orbit terms, and none is a barrier. Each slab's energy had a search for lower electronic states, spin-polarised ones included. Each gas is the lowest of a few shapes, in each functional's own lowest spin, which needn't be the measured ground state.", "starting_surface": "Nb₃₂N₃₂, over 77.5 Å². The slab was cut from the bulk crystal, with 4 atomic layers. The lowest 2 are held at the bulk's places.", "search": "Basin hopping with short anneals, on the learned potentials PET-MAD-XS and PET-MAD-S (1.6), which have no spin, tried 12,978 structures, with the added atoms on the surface, in its bonds and beneath it. From the lowest, 400 more were tried on another learned potential. The lowest structures on like materials and with other added elements were also tried here, first on a learned potential. The structure shown was missed by this coverage's own search, and made from the lowest with another element in the added one's place. The surface's own atoms could move, but none was added or lost. A structure didn't count if a molecule had come off, if two like added atoms had bonded, if one lay among the held atoms, or if it stood over 6 Å above the starting top. DFT calculated 19 of them and relaxed 11, with PET-MAD-S choosing the optimiser's steps. DFT ranked them without spin, apart from the few that had a search for lower states, and then tried 11 of the others again with spin. The lowest in this cell needn't be the real surface's form, nor one that it can reach.", "known_errors": "This surface's values haven't been checked against measurements. On elemental metals, r²SCAN+rVV10 overbound 14 measured adatoms by a mean 12% of their bonds (0.41 eV), and RPBE erred by 5%. Against nine measured enthalpies of reactions among main-group gases, the bare electronic energies were off by a mean 2% (0.16 eV) in r²SCAN+rVV10, 8% in RPBE, 5% in rev-vdW-DF2 and 2% in HSE06. Against four of tungsten's fluorides, which also lack spin–orbit coupling, r²SCAN+rVV10 overbound by a mean 7% (0.9 eV). Removal energies haven't been checked against measurements, and aren't etch rates. They can jump by several eV between coverages, with how well the hole heals. Of about 1,600 whose remaining atoms another calculation also reached, a fifth were over 10% lower with the rest in its lowest known form. RPBE's removal energies can be far below the others'. In one test each on Si, TiN and HfO₂, relaxing the slabs in RPBE at its own volume raised them by 1, 5 and 19% (up to 0.65 eV), which closed under a fifth of that difference. A second search, twice as hard and from another seed, ended over 0.05 eV a cell above or below the first in 3 of 78 plain overlayers, and in 33 of 76 rebuilt layers. Those 33 differed by a median 3% of the mean reaction energy (0.04 eV), and four by over 10%. On the same structures and one k-point, VASP differed from our DFT code by a mean 0.7% in both 173 reaction energies (0.01 eV) and 100 removal energies (0.03 eV). Lower structures can still have been missed. A rebuilt layer's shift of levels depends on the structure that its search ended in, which all the methods share. In 76 such layers a second search moved it by a mean 22% (0.24 eV) in r²SCAN+rVV10, and by up to 2 eV, with a change of sign. It moved 78 plain overlayers' shifts by a mean 4%, and seven of those by 0.05 to 0.5 eV.", "doubts": ["Some of these results are doubtful; see the notes after them."], "lowest_structure_in_r²SCAN+rVV10": "Back bonds broken in the cell: 5. Added atoms that lie beneath a neighbour: 0. Atoms other than H, N, O, S and halogens that lie over 1.2 Å from the starting places that they best match: 1 Nb (up to 5.4 Å; 1 lifted by over 1.5 Å, and at most 2.3). New bonds among the surface's own atoms: 1 Nb–N.", "reaction_energies_eV (negative is downhill)": [{"reaction": "1/2 F₂(g) → F(surface)", "mean_from_the_starting_surface": {"r²SCAN+rVV10": -4.28, "RPBE": -3.73, "rev-vdW-DF2": -3.99}, "methods_on_its_sign": "they agree", "mean_from_6_to_8_in_the_cell": {"r²SCAN+rVV10": -4.14, "RPBE": -3.62, "rev-vdW-DF2": -3.76}}, {"reaction": "F(g) → F(surface)", "mean_from_the_starting_surface": {"r²SCAN+rVV10": -5.14, "RPBE": -4.71, "rev-vdW-DF2": -5.17}, "methods_on_its_sign": "they agree"}, {"reaction": "HF(g) → F(surface) + 1/2 H₂(g)", "mean_from_the_starting_surface": {"r²SCAN+rVV10": -1.47, "RPBE": -1.03, "rev-vdW-DF2": -1.28}, "methods_on_its_sign": "they agree"}], "taking_off_an_atom": {"about": "The energy to take one atom of the surface into the gas, alone or with ligands from within 5 Å. PET-MAD-S ranked up to 12 unlike atoms that have enough within that reach, mostly with only their own and the nearest others, and DFT relaxed what the easiest of those left behind. That had no further search, so each value is an upper bound on its reaction's energy in this cell. A lone atom was taken from a modified site. Bonds and moves are net changes, since a like atom can drop into the hole. Only these products were tried.", "from_this_surface": [{"leaves_as": "NbF(g)", "its_unpaired_electrons_in_r²SCAN+rVV10": 4, "energy_eV": {"r²SCAN+rVV10": 7.6, "RPBE": 6.42, "rev-vdW-DF2": 7.83}, "methods_on_the_sign": "they agree", "bonds_cut": {"Nb–N": 1, "Nb–F": 4}, "its_ligands": "It had 1 of its 1 ligand already.", "atoms_tried": 8, "largest_move_of_the_rest_Å": 0.53}, {"leaves_as": "NbF₅(g)", "its_unpaired_electrons_in_r²SCAN+rVV10": 0, "energy_eV": {"r²SCAN+rVV10": 3.67, "RPBE": 1.46, "rev-vdW-DF2": 3.11}, "methods_on_the_sign": "they agree", "bonds_cut": {"Nb–N": 1, "Nb–F": 4}, "its_ligands": "It had 5 of its 5 ligands already.", "atoms_tried": 8, "largest_move_of_the_rest_Å": 0.31, "with_the_rest_in_its_lowest_known_form": {"about": "Another calculation reached a lower structure of the remaining atoms, by taking NbF off the surface with added F (4 in the cell), in another structure of that surface. Getting there from this one may take several hops, which weren't calculated.", "energy_eV": {"r²SCAN+rVV10": 3.39, "RPBE": 1.28, "rev-vdW-DF2": 2.91}}}, {"leaves_as": "NF₃(g)", "its_unpaired_electrons_in_r²SCAN+rVV10": 0, "energy_eV": {"r²SCAN+rVV10": 13.76, "RPBE": 11.71, "rev-vdW-DF2": 12.92}, "methods_on_the_sign": "they agree", "bonds_cut": {"Nb–N": 4, "Nb–F": 3}, "its_ligands": "It had none of its 3 ligands, and took 3 from other atoms.", "atoms_tried": 8, "largest_move_of_the_rest_Å": 0.38, "with_the_rest_in_its_lowest_known_form": {"about": "Another calculation reached a lower structure of the remaining atoms, by taking NF₃ off the surface with added F (8 in the cell), in another structure of that surface. Getting there from this one may take several hops, which weren't calculated.", "energy_eV": {"r²SCAN+rVV10": 13.13, "RPBE": 11.36, "rev-vdW-DF2": 12.21}}}], "from_the_starting_surface": [{"leaves_as": "Nb(g)", "its_unpaired_electrons_in_r²SCAN+rVV10": 5, "energy_eV": {"r²SCAN+rVV10": 8.64, "RPBE": 7.92, "rev-vdW-DF2": 9.38}, "methods_on_the_sign": "they agree", "bonds_cut": {"Nb–N": 5}, "atoms_tried": 1, "largest_move_of_the_rest_Å": 0.2}]}, "the_modified_layer": {"about": "All in r²SCAN+rVV10, as means over each group. For the surface's own atoms, two numbers are the values before and after the modification. Bonds are judged by distance. A back bond joins two of the starting surface's atoms, other than H and terminal groups, and counts as broken once it's 25% longer or another atom has gone into it. ICOHP (more negative for a stronger covalent bond, and not a bond energy) and the bond order ICOBI come from our DFT code's own, still provisional projection, and compare only between bonds of the same elements. Bader's charges are left out where their basins are in doubt. Löwdin's depend on the projection, and show only trends.", "added_atoms": [{"atoms": "4 F, bonded to 2 Nb", "height_over_those_Å": 1.05, "Bader_charge_e": -0.7, "Löwdin_charge_e": -0.43, "F–Nb": {"length_Å": 2.096, "range_Å": [1.98, 2.22], "ICOHP_eV": -3.54, "ICOBI": 0.4}}, {"atoms": "4 F, bonded to 1 Nb", "height_over_those_Å": 1.86, "Bader_charge_e": -0.62, "Löwdin_charge_e": -0.38, "F–Nb": {"length_Å": 1.866, "ICOHP_eV": -6.68, "ICOBI": 0.84}}], "lowest_and_highest_added_atom_over_the_starting_top_Å": [1.81, 3.84], "mean_distance_to_the_nearest_like_added_atom_Å": {"F": 2.9}, "the_surface's_atoms": [{"atoms": "7 Nb, bonded to 1 F of the added atoms", "rise_Å": 0.14, "Bader_charge_e": [1.81, 2.12], "change_of_Löwdin_charge_e": 0.23, "back_bonds_an_atom": {"before": 5.0, "kept": 5.0}, "kept_back_bonds": {"to": "N", "length_Å": [2.19, 2.203], "ICOHP_eV": [-3.76, -3.69], "ICOBI": [0.57, 0.539]}}, {"atoms": "1 lifted Nb, bonded to 5 F of the added atoms", "rise_Å": 2.29, "Bader_charge_e": [1.81, 2.84], "change_of_Löwdin_charge_e": 0.93, "back_bonds_an_atom": {"before": 5.0, "kept": 0.0, "broken": 5.0, "new": {"N": 1.0}}}], "broken_back_bonds_in_the_cell": 5}, "levels_eV": {"work_function_before_and_after": {"r²SCAN+rVV10": [3.18, 6.04], "RPBE": [3.0, 5.8], "rev-vdW-DF2": [3.56, 6.16]}, "its_change": {"r²SCAN+rVV10": 2.86, "RPBE": 2.8, "rev-vdW-DF2": 2.6}}, "other_structures": {"others_that_r²SCAN+rVV10_relaxed_to_within_0.01_to_0.2_eV_a_cell": 3, "some_with_other_sites_or_bonds (which needn't be the next lowest)": [{"r²SCAN+rVV10_energy_above_this_one_eV_a_cell": 0.1, "added_atoms": "5 F bonded to 1 Nb; 3 F bonded to 2 Nb. Broken bonds of the surface's own: 4."}, {"r²SCAN+rVV10_energy_above_this_one_eV_a_cell": 0.22, "added_atoms": "8 F bonded to 1 Nb. Broken bonds of the surface's own: 0."}]}, "structure": {"about": "Relaxed in r²SCAN+rVV10, in Cartesian Å, and without its 32 deepest atoms.", "cell": [[8.805, 0.0, 0.0], [0.0, 8.805, 0.0], [0.0, 0.0, 26.0]], "added": ["F 4.38 2.10 12.60", "F 4.42 4.24 10.72", "F 6.42 2.28 10.69", "F 2.45 2.24 10.65", "F 0.04 0.06 10.62", "F 4.45 0.26 10.62", "F 6.64 6.59 10.57", "F 2.24 6.62 10.57"], "others": ["Nb 4.43 2.26 10.74", "Nb 8.78 8.77 8.77", "Nb 6.72 6.47 8.71", "Nb 2.09 6.48 8.70", "N 4.42 2.19 8.69", "N 6.64 4.40 8.67", "N 2.23 4.41 8.64", "N 6.66 8.80 8.62", "N 4.42 6.55 8.62", "N 0.01 2.17 8.60", "N 0.03 6.65 8.56", "N 2.18 8.80 8.52", "Nb 6.77 2.36 8.52", "Nb 4.44 4.47 8.51", "Nb 2.02 2.33 8.49", "Nb 4.51 8.62 8.48", "Nb 4.55 2.38 6.54", "Nb 6.53 4.29 6.52", "Nb 2.10 4.34 6.51", "N 8.77 0.02 6.50", "N 2.28 6.55 6.49", "Nb 0.11 2.32 6.48", "Nb 6.49 8.71 6.47", "N 6.66 6.52 6.46", "Nb 4.48 6.78 6.46", "Nb 2.19 8.75 6.45", "Nb 0.08 6.57 6.41", "N 8.74 4.44 6.39", "N 2.32 2.15 6.38", "N 6.74 2.09 6.38", "N 4.34 0.20 6.37", "N 4.32 4.58 6.37"]}, "notes_on_the_results": {"doubts": ["In r²SCAN+rVV10 the work function of the slab's held back has moved by -0.22 eV (6%), so the slab is thin for this layer."]}, "run_times": ["r²SCAN+rVV10 relaxation of the starting surface in our DFT code, with other functionals' single points (64 atoms): 2,398 s on 16 vCPUs (Intel Xeon).", "r²SCAN+rVV10 relaxations of a gas in our DFT code, with other functionals' single points, 8 runs (1 to 6 atoms): 29 to 2,282 s each on 8 vCPUs (AMD EPYC, AMD EPYC 9755).", "relaxations with the treatment undone, on the learned potential PET-MAD-S (1.6): 21 s on 32 vCPUs (AMD EPYC 9755).", "r²SCAN+rVV10 relaxations of the surfaces that products leave behind, in our DFT code, with other functionals' single points, 2 runs (63 to 68 atoms): 1,122 to 3,376 s each on 32 vCPUs (Intel Xeon 6975P-C).", "basin hopping on the learned potentials PET-MAD-XS and PET-MAD-S (1.6), 2 runs (72 atoms): 972 to 1,050 s each on 16 vCPUs (AMD EPYC, Intel Xeon).", "random changes to structures, with no calculation, 2 runs: 7 to 8 s each on 4 vCPUs (AMD EPYC).", "relaxations with a learned potential, and not DFT, 5 runs (72 atoms): 1 to 13 s each on one shared H100.", "r²SCAN+rVV10 relaxations of a coverage's candidates in our DFT code, with other functionals' single points, 4 runs (72 atoms): 1,243 to 4,593 s each on 32 vCPUs (AMD EPYC 9755, Intel Xeon 6975P-C).", "a look for atoms to remove, on the learned potential PET-MAD-S (1.6): 47 s on 32 vCPUs (AMD EPYC 9755)."]}